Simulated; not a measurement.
{"material": "amorphous SiO₂/largely crystalline HfO₂ with an oxide layer of 50% Ca and 50% V", "family": "dipole layers between amorphous silica and largely crystalline hafnia", "design": {"dopant": "V", "codopant": "Ca", "share": 50}, "added_cations_1e14_per_cm2": {"Ca": 3.63, "V": 3.63}, "method": "Learned potentials made this structure. NEP89 quenched the two films, and PET-MAD relaxed them, and then, with every mass set to 25 u, melted the middle of the stack at 5000 K, held it at 3200 K for 4.5 ps, cooled it to 1400 K in 9 ps and then to 100 K, and relaxed it. r²SCAN at 500 eV (PAW, Γ point, dipole correction) then relaxed it for up to 12 steps, towards 0.12 eV/Å. Atoms tagged 0 stayed where the potentials put them, and those tagged 2 moved as one body. The undoped stacks' and crystalline oxides' values were calculated beforehand in the DFT code, with the same PAW files. A threshold shift is the vacuum step of a blank, which is the same stack with a layer of HfO₂, less this stack's.", "check_against_measurements": "This method missed its check: for six elements, differences between mean shifts were 0.32 V off, where 0.25 was allowed and predicting no change gives 0.44. That supports a large change's direction, and not its size. The other quantities are unchecked. No measured shift was compared for Ca. No measured shift was compared for V.", "limits": "There is no silicon channel, gate metal or fixed charge, and the layer was put at the interface by hand. The potentials have no explicit long-range electrostatics. PET-MAD's energies favour large dipoles more than r²SCAN's do, so it probably exaggerates differences between layers. The slab's free faces can set its gap. The melt's height is fixed by an assumed volume for each oxide, which the added thickness mostly repeats.", "note": "This is one small glass. Its step scatters from glass to glass by 0.6 to 1.2 V, depending on the layer, so only the mean of many is a prediction. A state's shares are as the DFT code divides it among the atoms, and another division would give other shares.", "zero_of_the_shifts": "The blank only adds HfO₂ to HfO₂, which should shift nothing, yet its vacuum step lies 0.26 ± 0.05 V from that of the stack with no layer, for an unknown cause. So the zero of these shifts is unsure by about that much, and those from the blank were mostly more negative than the measured ones.", "threshold_shift_of_all_cells_V": {"mean": -0.454, "standard_error": 0.074, "cells": 126, "mean_from_the_stack_with_no_layer": -0.197}, "r2SCAN": {"vacuum_step_hafnia_less_silica_eV": -1.741, "slab_gap_eV": 1.66, "highest_filled_state_shares": {"O": 0.94, "Si": 0.04, "Hf": 0.0, "V": 0.0, "Ca": 0.02}, "lowest_empty_state_shares": {"O": 0.25, "Si": 0.0, "Hf": 0.03, "V": 0.72, "Ca": 0.0}, "threshold_shift_V": 0.313, "largest_force_left_eV_per_angstrom": 0.124, "dopants": {"Ca": {"effective_coordination_number": 5.18, "oxygen_bond_angstrom": 2.371, "share_of_its_oxygens_on_Si": 0.58, "share_of_its_oxygens_on_Hf": 0.32}, "V": {"effective_coordination_number": 3.83, "oxygen_bond_angstrom": 1.729, "share_of_its_oxygens_on_Si": 0.24, "share_of_its_oxygens_on_Hf": 0.53}}, "Si_O_Si_bridges": 42, "oxygens_on_one_Si": 12, "O_O_bonds": 0}, "structure_from_the_learned_potentials": {"cell_angstrom": [10.5, 10.5, 29.0], "elements": "O Si Si Si O O O Si O O O Si Si O Si O Si Si Si O Si O O Si O O O Si Si O O O O O Si O O Si O O Si O O O O Si O O Si O O O O Si O Si O O O Si Si O O Si O O O O O O O O O O O O O O O Hf O O O Hf O O O Hf O O Hf O Hf O O O O Hf O O O Hf O O Hf O O Hf Hf Hf O O O Hf O Hf O O O O O Hf Hf Hf Hf O O O Hf Hf O O Hf O O O Hf Hf Hf O Hf O O O V Ca V O O O O Ca Ca O O O V O O V O O O O O Ca", "tags": "0011110000011011100100011010011000111010011111001101010011111000110111101221211111121212122121112112222112212112212122121212211112221222112122211111111111111111111111", "positions_angstrom": [[3.377, 3.662, 5.799], [4.443, 4.417, 6.783], [6.972, 6.298, 9.013], [3.435, 2.129, 11.124], [5.782, 9.302, 12.498], [1.676, 0.472, 16.356], [4.053, 10.207, 8.248], [3.452, 9.07, 7.245], [10.32, 10.194, 5.613], [0.429, 7.787, 6.896], [9.6, 4.135, 7.111], [0.917, 8.068, 11.218], [4.722, 10.033, 9.727], [0.727, 4.237, 5.155], [7.413, 2.781, 16.778], [4.17, 0.882, 10.432], [8.614, 6.687, 11.665], [1.226, 7.245, 8.244], [0.24, 4.218, 8.229], [2.24, 7.216, 11.667], [5.361, 7.169, 6.727], [0.87, 9.965, 8.068], [9.397, 2.346, 5.122], [6.622, 0.084, 12.998], [0.614, 1.309, 9.981], [4.699, 8.564, 6.341], [7.446, 2.125, 9.657], [9.644, 3.925, 5.524], [10.428, 0.563, 8.743], [9.998, 7.56, 11.863], [9.008, 10.47, 9.417], [4.219, 6.012, 6.66], [7.773, 5.666, 7.755], [6.551, 6.678, 5.735], [1.972, 10.467, 12.861], [4.619, 3.349, 10.968], [10.296, 3.762, 9.685], [0.819, 9.331, 6.568], [3.423, 2.364, 15.224], [2.749, 7.837, 8.083], [1.814, 3.294, 6.002], [4.84, 6.921, 12.294], [10.484, 2.948, 12.126], [1.369, 9.588, 11.609], [8.204, 3.186, 13.686], [3.765, 7.215, 11.103], [6.019, 4.172, 6.39], [0.948, 5.666, 8.341], [7.605, 0.605, 10.036], [6.342, 10.102, 9.667], [9.992, 1.498, 7.489], [7.954, 6.906, 10.143], [1.41, 1.772, 5.592], [4.59, 4.534, 9.784], [2.364, 9.515, 6.117], [7.235, 5.285, 6.245], [4.164, 8.63, 10.382], [2.233, 3.087, 10.591], [0.685, 7.866, 9.635], [0.626, 2.777, 10.686], [5.977, 7.785, 13.086], [4.112, 3.984, 8.308], [5.928, 7.349, 8.255], [10.37, 1.303, 5.908], [6.171, 5.042, 9.757], [9.676, 5.407, 14.356], [1.483, 3.366, 7.6], [7.534, 0.669, 11.76], [5.487, 1.239, 13.479], [7.497, 7.272, 12.726], [3.788, 5.889, 10.144], [8.346, 4.826, 5.129], [6.573, 2.242, 18.138], [3.45, 5.386, 22.061], [10.449, 0.135, 22.058], [8.719, 9.366, 19.957], [6.948, 7.913, 21.87], [1.781, 9.306, 19.94], [1.71, 8.281, 15.94], [3.487, 8.171, 19.723], [5.187, 6.773, 20.216], [1.699, 1.536, 20.209], [1.739, 6.805, 20.17], [10.45, 3.912, 23.446], [10.386, 4.496, 18.316], [8.698, 2.618, 23.818], [7.032, 9.964, 18.093], [1.699, 1.248, 22.34], [3.623, 6.714, 18.273], [5.198, 7.87, 23.826], [3.45, 3.91, 23.443], [3.444, 1.603, 18.238], [5.201, 1.247, 22.34], [8.472, 1.545, 16.645], [5.031, 4.168, 20.373], [5.046, 0.367, 16.204], [3.448, 2.659, 21.857], [8.811, 0.391, 18.378], [7.608, 7.351, 17.856], [1.703, 5.058, 23.877], [3.449, 0.132, 22.054], [8.699, 6.504, 22.357], [1.698, 2.618, 23.811], [8.78, 1.597, 19.978], [1.616, 5.561, 18.351], [8.7, 10.314, 23.874], [10.45, 5.388, 22.065], [7.126, 8.259, 19.611], [10.448, 9.167, 23.453], [1.8, 0.286, 18.49], [3.527, 9.548, 18.08], [5.199, 2.617, 23.812], [10.442, 2.663, 21.859], [6.806, 3.233, 19.891], [5.2, 5.057, 23.876], [10.492, 8.219, 19.735], [10.44, 7.914, 21.871], [8.697, 7.871, 23.832], [10.476, 9.816, 18.303], [6.948, 2.661, 21.858], [0.484, 1.978, 17.99], [8.699, 1.251, 22.343], [10.465, 3.039, 19.695], [5.202, 6.499, 22.354], [6.951, 3.91, 23.445], [10.497, 6.918, 18.196], [5.282, 9.28, 19.828], [5.218, 1.55, 20.178], [8.685, 5.622, 18.373], [3.449, 9.166, 23.449], [6.951, 5.386, 22.062], [1.7, 10.313, 23.871], [5.163, 0.335, 18.46], [5.198, 10.313, 23.872], [1.697, 7.871, 23.824], [8.701, 5.059, 23.878], [1.505, 2.708, 16.152], [3.399, 2.874, 19.799], [6.95, 9.165, 23.452], [3.828, 4.27, 18.301], [1.7, 6.5, 22.354], [6.95, 0.133, 22.058], [3.447, 7.911, 21.869], [8.668, 6.788, 20.185], [4.957, 1.672, 15.124], [3.938, 8.705, 15.679], [4.885, 5.43, 18.989], [1.909, 4.518, 16.668], [5.797, 7.786, 14.686], [2.73, 1.353, 12.398], [8.091, 4.206, 16.947], [7.813, 8.419, 15.67], [9.229, 1.142, 14.42], [8.828, 5.103, 11.894], [8.581, 4.119, 19.894], [1.766, 4.104, 19.855], [1.032, 9.67, 15.346], [0.191, 2.975, 14.782], [7.513, 10.224, 14.265], [9.638, 4.048, 13.503], [9.871, 9.54, 15.646], [0.656, 0.253, 13.774], [2.785, 9.619, 13.981], [6.486, 5.066, 18.6], [6.181, 2.784, 15.67], [7.318, 3.396, 11.374]]}, "structure_after_r2SCAN": {"cell_angstrom": [10.5, 10.5, 29.0], "elements": "O Si Si Si O O O Si O O O Si Si O Si O Si Si Si O Si O O Si O O O Si Si O O O O O Si O O Si O O Si O O O O Si O O Si O O O O Si O Si O O O Si Si O O Si O O O O O O O O O O O O O O O Hf O O O Hf O O O Hf O O Hf O Hf O O O O Hf O O O Hf O O Hf O O Hf Hf Hf O O O Hf O Hf O O O O O Hf Hf Hf Hf O O O Hf Hf O O Hf O O O Hf Hf Hf O Hf O O O V Ca V O O O O Ca Ca O O O V O O V O O O O O Ca", "tags": "0011110000011011100100011010011000111010011111001101010011111000110111101221211111121212122121112112222112212112212122121212211112221222112122211111111111111111111111", "positions_angstrom": [[3.377, 3.662, 5.799], [4.443, 4.417, 6.783], [6.994, 6.339, 8.997], [3.423, 2.226, 11.09], [5.892, 9.531, 12.378], [1.913, 0.949, 16.016], [4.053, 10.207, 8.248], [3.452, 9.07, 7.245], [10.32, 10.194, 5.613], [0.429, 7.787, 6.896], [9.6, 4.135, 7.111], [1.003, 8.177, 11.166], [4.717, 10.117, 9.712], [0.727, 4.237, 5.155], [7.636, 3.327, 16.349], [4.132, 0.983, 10.353], [8.701, 6.95, 11.597], [1.226, 7.245, 8.244], [0.24, 4.218, 8.229], [2.28, 7.27, 11.638], [5.361, 7.169, 6.727], [0.87, 9.965, 8.068], [9.397, 2.346, 5.122], [6.737, 0.341, 12.818], [0.632, 1.313, 9.959], [4.699, 8.564, 6.341], [7.502, 2.186, 9.372], [9.644, 3.925, 5.524], [10.428, 0.563, 8.743], [10.043, 7.864, 11.845], [9.01, 10.467, 9.371], [4.219, 6.012, 6.66], [7.773, 5.666, 7.755], [6.551, 6.678, 5.735], [2.082, 10.528, 12.753], [4.552, 3.438, 10.931], [10.226, 3.751, 9.666], [0.819, 9.331, 6.568], [3.619, 2.847, 14.85], [2.749, 7.837, 8.083], [1.814, 3.294, 6.002], [4.917, 7.1, 12.275], [10.142, 2.847, 12.0], [1.549, 9.679, 11.459], [8.341, 3.679, 13.763], [3.819, 7.295, 11.085], [6.019, 4.172, 6.39], [0.948, 5.666, 8.341], [7.612, 0.698, 9.865], [6.334, 10.195, 9.616], [9.992, 1.498, 7.489], [7.994, 6.999, 10.093], [1.41, 1.772, 5.592], [4.635, 4.589, 9.761], [2.364, 9.515, 6.117], [7.235, 5.285, 6.245], [4.187, 8.717, 10.379], [2.123, 3.146, 10.69], [0.679, 7.866, 9.625], [0.544, 2.753, 10.693], [6.048, 8.021, 13.004], [4.112, 3.984, 8.308], [5.928, 7.349, 8.255], [10.37, 1.303, 5.908], [6.228, 5.074, 9.757], [9.695, 5.9, 14.364], [1.483, 3.366, 7.6], [7.629, 0.894, 11.561], [5.648, 1.549, 13.214], [7.575, 7.493, 12.651], [3.87, 5.97, 10.129], [8.346, 4.826, 5.129], [6.8, 2.798, 17.723], [3.747, 5.97, 21.651], [10.746, 0.718, 21.648], [9.034, 9.93, 19.531], [7.245, 8.497, 21.46], [2.102, 9.88, 19.622], [1.786, 8.706, 15.995], [3.792, 8.762, 19.332], [5.474, 7.341, 19.815], [1.986, 2.125, 19.821], [2.089, 7.365, 19.717], [10.747, 4.496, 23.036], [10.645, 5.03, 17.894], [8.995, 3.202, 23.408], [7.317, 10.53, 17.73], [1.996, 1.832, 21.93], [4.046, 7.405, 17.773], [5.495, 8.454, 23.416], [3.747, 4.494, 23.033], [3.716, 2.227, 17.84], [5.498, 1.831, 21.93], [8.698, 2.1, 16.218], [5.316, 4.755, 19.939], [5.276, 0.883, 15.9], [3.745, 3.243, 21.447], [9.141, 0.907, 17.888], [7.863, 7.892, 17.492], [2.0, 5.642, 23.467], [3.746, 0.716, 21.644], [8.996, 7.088, 21.947], [1.995, 3.202, 23.401], [9.064, 2.148, 19.494], [1.866, 6.08, 17.946], [8.996, 10.898, 23.464], [10.747, 5.972, 21.655], [7.423, 8.855, 19.223], [10.745, 9.751, 23.043], [2.116, 0.854, 18.167], [3.811, 10.151, 17.745], [5.496, 3.2, 23.402], [10.739, 3.247, 21.449], [7.067, 3.791, 19.465], [5.497, 5.641, 23.466], [10.8, 8.784, 19.344], [10.737, 8.498, 21.461], [8.994, 8.455, 23.422], [10.84, 10.374, 18.002], [7.245, 3.245, 21.448], [0.745, 2.511, 17.592], [8.996, 1.835, 21.933], [10.701, 3.586, 19.285], [5.498, 7.083, 21.944], [7.248, 4.494, 23.035], [10.728, 7.447, 17.846], [5.581, 9.868, 19.468], [5.505, 2.145, 19.785], [8.954, 6.175, 17.999], [3.746, 9.75, 23.039], [7.248, 5.97, 21.652], [1.997, 10.897, 23.461], [5.478, 0.924, 18.085], [5.495, 10.897, 23.462], [1.994, 8.455, 23.414], [8.998, 5.643, 23.468], [1.779, 3.217, 15.802], [3.662, 3.496, 19.396], [7.246, 9.749, 23.042], [3.964, 4.972, 17.961], [1.996, 7.084, 21.944], [7.247, 0.717, 21.648], [3.744, 8.495, 21.459], [8.936, 7.357, 19.801], [5.155, 2.147, 14.803], [4.063, 8.892, 15.648], [5.166, 6.061, 18.568], [2.152, 5.043, 16.255], [5.926, 8.095, 14.596], [2.827, 1.436, 12.394], [8.328, 4.736, 16.592], [8.053, 8.729, 15.334], [9.416, 1.546, 14.004], [9.11, 5.397, 11.838], [8.839, 4.693, 19.51], [1.982, 4.664, 19.476], [1.146, 10.056, 15.269], [0.465, 3.481, 14.418], [7.699, 10.558, 14.044], [9.72, 4.554, 13.484], [9.966, 10.087, 15.637], [0.713, 0.334, 13.574], [2.849, 9.71, 13.904], [6.719, 5.614, 18.141], [6.334, 3.313, 15.313], [7.934, 3.488, 11.028]]}, "run_times": ["melt and quench of 2 cells with the learned potential PET-MAD, 64 runs (166 atoms): 2,355 to 5,177 s each on 4 vCPUs (AMD EPYC, Intel Xeon).", "r²SCAN relaxation, 128 runs (166 atoms): 123 to 894 s each on 16 vCPUs (AMD EPYC, Intel Xeon).", "HSE06 single point, 4 runs (166 atoms): 862 to 1,132 s each on 16 vCPUs (Intel Xeon)."]}